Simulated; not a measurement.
{"formula": "MgZrPt2Sb2", "space_group": "I-42d", "property": "large polarons", "method": {"name": "r²SCAN, by Fröhlich's model and Feynman's solution of it, from the band masses, the Born charges and the vibrations at Γ", "program": "dft", "known_error": "In our tests on six simple semiconductors and halides, the electrons' coupling lay within 20% of the value that follows from measurements in five (listed by Devreese, arXiv:cond-mat/0004497) and was half of it in CuCl (whose measured phonon we took from memory), and holes, edges of d or f bands and compounds of Pb, Bi or Po weren't tested."}, "notes": ["Spin–orbit coupling is left out. Where an edge is made of the levels of Pt or Sb, other than s levels, it can change that carrier's mass severalfold, and the other values change with the mass.", "Masses are in electron masses, at the polar phonons' energy from each band edge, and α is the Fröhlich coupling. The model leaves out short-range forces, which can trap a carrier whatever its α.", "The remaining notes are on the crystal's structure and ground state.", "The ground state's two gaps alone don't show whether spin–orbit coupling has inverted the bands.", "With spin–orbit coupling a gap in r²SCAN is usually too narrow, unless the bands are inverted, so it needn't be nearer the real one than the gap without."], "caution": "Some of these results are doubtful; see the notes after them.", "structure": {"cell": {"a": 6.346, "c": 12.727}, "sites": [["Mg", "4a", 0, 0, 0], ["Zr", "4b", 0, 0, 0.5], ["Pt", "8d", 0.2608, 0.25, 0.125], ["Sb", "8c", 0, 0, 0.245]], "relaxed_in": "r²SCAN", "starting_structure": "a calculated one from the Open Quantum Materials Database"}, "values": {"electron_frohlich_coupling": 0.071, "electron_polaron_binding_meV": 1.7, "electron_polaron_mass_m_e": 0.13, "hole_frohlich_coupling": 0.096, "hole_polaron_binding_meV": 2.3, "hole_polaron_mass_m_e": 0.2, "mean_longitudinal_polar_phonon_meV": 24}, "ground_state": {"method": "r²SCAN", "program": "dft", "energy_above_hull_meV_per_atom": 0, "magnetic_order": "none"}, "notes_on_the_results": {"notes": ["ε∞ is 19.24 and ε₀ is 23.0, and 1/ε∞ − 1/ε₀, as a mean over directions, is 0.00857. The longitudinal polar modes that screen most lie between 19 and 30 meV.", "Electrons, at Γ: the conductivity mass is 0.13, and α uses ⟨√m⟩² = 0.12. Summed over the polar modes, α is 0.07, and with a mean phonon of 24 meV the length √(ħ/2mω) is 35.8 Å. The polaron is bound by 1.7 meV, and its mass is 0.13.", "Holes, at Γ: the conductivity mass is 0.20, and α uses ⟨√m⟩² = 0.22. Summed over the polar modes, α is 0.10, and with a mean phonon of 24 meV the length √(ħ/2mω) is 26.7 Å. The polaron is bound by 2.3 meV, and its mass is 0.20. With the band's anisotropy, the coupling adds to the polaron's mass, to first order, as α = 0.13 would in a round band. By direction and band, the masses run from about 0.066 to 0.44 or more, so one mass stands for them only roughly.", "Each band within 0.12 eV of an edge is calculated out to 0.4 Å⁻¹ from it, and interpolated smoothly between the calculated directions. The conductivity mass is from the carriers' mean squared speed in those bands, by Boltzmann's weights. Their kT is set to two fifths of the phonons' energy, so that a parabolic band's current would be carried at that energy.", "For the coupling and the range of masses, a band is taken as a parabola in each direction, which understates α and the polaron's mass where it flattens further out. Where it doesn't reach the phonons' energy, the parabola is fitted where it comes nearest to that, and is rough. In the coupling, a split-off band counts by its Boltzmann factor at 300 K, or is left out if it's over 0.04 eV away and flat in some direction. A polaron's mass is the conductivity mass times the factor that Feynman's whole solution gives for the ellipsoid that best fits its band.", "With so narrow a calculated gap, ε∞ and a light band's mass can be far off, and the polarons' values with them.", "Spin–orbit coupling may invert the bands, and these values, which leave it out, could then be far off.", "The remaining notes are on the crystal's structure and ground state.", "Without spin–orbit coupling, a narrow gap in r²SCAN of a compound of Sb, Te, Hg or Tl can be too wide as well as too narrow."]}, "run_times": {"this_property": ["r²SCAN DFPT Γ-point phonons, permittivity and Born charges with their ground state (12 atoms, 147 k-points, 10×10×10 k-mesh for the density and further k-points of its own for the field's response): 2.6 min on 16 vCPUs (Intel Xeon).", "r²SCAN single point with band energies (12 atoms, 5×5×5 k-mesh, bands at 49 k-points): 49 s on 4 vCPUs (Intel Xeon).", "Together these used 45 vCPU-minutes."]}}